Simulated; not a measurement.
{"material": "Fd-3m YNi₂(110) on Pm-3m Ti₃AlN(110)", "family": "joints between two conductors", "design": {"substrate": "Ti3AlN", "film": "YNi2", "fit": 1}, "method": "One abrupt interface between two stoichiometric slabs in vacuum, at 0 K, with the film strained to the substrate. Each crystal was relaxed beforehand in r²SCAN+rVV10 in VASP. The learned potential PET-MAD ranked its faces and endings, and with D3 chose the arrangement, and but for a ferromagnet set the film's thinning and inner displacements and each slab's far face, which DFT holds as they are. r²SCAN+rVV10 in our DFT code (PAW, 480 eV, dipole correction) relaxed up to 6 Å on each side of the interface, and the same atoms of each slab alone, for up to three pairs of endings. The values are those of the pair with the highest work of separation less what its two cuts cost in the potential.", "check_against_measurements": {"summary": "The works were compared with published values for 30 pairs. The 6 pairs of solid elements, whose values rest on estimated surface energies, were 0.27 J/m² off (root mean square), but the 24 of a metal on a carbide, nitride or boride, mostly measured as liquid drops and then raised by 28% (the median by which the solid metals' calculated surface energies exceed their liquids' measured surface tensions), were 1.3 J/m² too high on average, and their differences hardly beat predicting none (1.15 against 1.26 J/m²). The work functions of 41 faces, nearly all of elements, were 0.31 eV off, and 0.11 eV too low on average. Works between other compounds, and the distance, are unchecked. About a fifth of the library was added after this comparison: most of its magnets, ordered alloys and semimetals, every crystal of over 24 atoms, and those with Pr, Nd or a noble gas.", "properties": {"work of separation": {"bar": "missed, with an error in a change of 1.18 J/m², against a bar of 0.45 and 1.44 for predicting no change", "least_change_taken_as_resolved": "1.45 J/m²"}, "contact potential": {"bar": "missed, with an error in a change of 0.41 eV, against a bar of 0.30 and 0.82 for predicting no change", "least_change_taken_as_resolved": "0.45 eV"}}}, "known_limit": "Where a line on other endings gives only their values, their warnings weren't printed. Such an ending may have a field, charge in its bands, next to no gap or rearranged atoms, as about half of those in a test of junctions did.", "warnings": ["Nothing tests whether the two crystals would react, or whether this interface could be grown. Other faces, endings or oxygen contents can give very different values."], "substrate": {"formula": "Ti3AlN", "space_group": "Pm-3m", "lattice_lengths_A": [4.11, 4.11, 4.11], "face": "(110)", "cells_in_the_ending": 1, "outer_planes_before_relaxing": "Ti₂, TiAlN at 1.5 Å, Ti₂ at 2.9 Å", "bare_work_function_eV": 3.46}, "film": {"formula": "YNi2", "space_group": "Fd-3m", "lattice_lengths_A": [7.101, 7.101, 7.101], "face": "(110)", "cells_in_the_ending": 1, "outer_planes_before_relaxing": "Ni₂, Y₂Ni₂ at 1.3 Å, Ni₂ at 2.5 Å", "bare_work_function_eV": 4.06}, "fit": "2 cells of YNi₂(110) on 3 of Ti₃AlN(110), with [001] along [1-11], in 71.7 Å² and 120 atoms; the film is strained by +0.2% and +0.2% in the plane and +0.0% along its normal", "values": {"work_of_separation_J_per_m2": 4.43, "shortest_distance_across_A": 2.46, "contact_potential_eV": 0.6}, "standard_errors": {}, "definitions": {"work_of_separation_J_per_m2": "The energy to part the interface into two relaxed slabs, with the film still strained.", "shortest_distance_across_A": "The shortest distance between an atom of the substrate and one of the film.", "contact_potential_eV": "The film's work function less the substrate's, on the bare faces that join."}, "search": ["the learned potential PET-MAD, with D3's dispersion, relaxed 80 placings of 9 pairs of endings, and has a work of separation of 4.70 J/m² for this one", "Ti₃AlN ends, before relaxing and in one cell of its face, in Ti₂, TiAlN at 1.5 Å, Ti₂ at 2.9 Å", "YNi₂ ends, before relaxing and in one cell of its face, in Ni₂, Y₂Ni₂ at 1.3 Å, Ni₂ at 2.5 Å"], "other_endings": ["in the same DFT with YNi₂ ending in Ni, Y₂Ni₂ at 1.3 Å, Ni₂ at 2.5 Å, which ranks 0.79 J/m² behind: contact potential +0.32 eV and work of separation 3.61 J/m²", "in the same DFT with Ti₃AlN ending in Ti, TiAlN at 1.5 Å, Ti₂ at 2.9 Å, which ranks 0.97 J/m² behind: contact potential +1.10 eV and work of separation 3.40 J/m²"], "bonding": "shortest distance across 2.46 Å (Ni–Ti, the film's atom first); contacts within 1.17 times their covalent radii and 0.7 Å of both atoms' shortest: Ni–Ti 39.1 per nm² at 2.46–3.10 Å, Ni–Al 2.8 per nm² at 2.50 Å, Y–Ti 11.2 per nm² at 2.90–3.07 Å", "structure": {"cell_A": [[4.11, 5.812, 0.0], [-8.219, 5.812, 0.0], [0.0, 0.0, 35.84]], "symbols": "Ti Al N Ti Ti Ti Al N Ti Ti Ti Al N Ti Ti Ti Al N Ti Ti Ti Al N Ti Ti Ti Al N Ti Ti Ti Al N Ti Ti Ti Al N Ti Ti Ti Al N Ti Ti Ti Al N Ti Ti Ti Al N Ti Ti Ti Al N Ti Ti Y Y Ni Ni Ni Ni Y Y Ni Ni Ni Ni Y Y Ni Ni Ni Ni Y Y Ni Ni Ni Ni Y Y Ni Ni Ni Ni Y Y Ni Ni Ni Ni Y Y Ni Ni Ni Ni Y Y Ni Ni Ni Ni Y Y Ni Ni Ni Ni Y Y Ni Ni Ni Ni", "substrate_atoms": 60, "positions_from_the_learned_potential_A": [[-4.11, 8.72, 6.61], [-4.11, 5.82, 6.86], [-2.05, 8.72, 6.79], [-2.06, 7.22, 8.08], [-6.17, 4.41, 8.08], [-4.12, 5.81, 9.67], [-4.11, 8.72, 9.6], [-2.06, 5.82, 9.6], [-6.16, 4.36, 11.06], [-2.05, 7.26, 11.06], [-4.11, 8.71, 12.58], [-4.12, 5.82, 12.51], [-2.07, 8.72, 12.52], [-1.96, 7.23, 13.94], [-6.1, 4.33, 13.99], [-4.1, 5.96, 15.27], [-4.11, 8.72, 15.66], [-2.06, 5.75, 15.42], [-5.65, 4.5, 16.92], [-2.01, 7.35, 16.64], [-0.01, 2.91, 6.61], [-0.0, 0.0, 6.86], [-6.16, 8.72, 6.79], [-6.17, 7.22, 8.08], [2.05, 4.41, 8.08], [4.1, 5.81, 9.67], [-0.0, 2.91, 9.6], [-6.17, 5.82, 9.6], [2.05, 4.36, 11.06], [-6.16, 7.26, 11.06], [0.0, 2.89, 12.44], [-4.1, 11.61, 12.51], [-6.15, 8.72, 12.52], [-6.24, 7.29, 13.98], [1.98, 4.39, 13.95], [-4.12, 11.49, 15.28], [-0.02, 2.97, 15.32], [-6.17, 5.82, 15.42], [2.02, 4.3, 16.65], [-6.67, 7.14, 16.91], [-0.01, 8.72, 6.61], [-0.0, 5.82, 6.86], [-2.05, 2.91, 6.79], [2.05, 7.22, 8.08], [-2.06, 4.41, 8.08], [-0.01, 5.81, 9.67], [-0.0, 8.72, 9.6], [2.05, 5.82, 9.6], [-2.06, 4.36, 11.06], [2.06, 7.26, 11.06], [-4.11, 2.92, 12.43], [0.0, 5.81, 12.52], [-2.05, 2.91, 12.49], [-2.07, 1.47, 13.94], [-2.04, 4.34, 13.95], [-0.0, 5.81, 15.69], [0.03, 8.67, 15.31], [2.05, 5.89, 15.41], [-2.45, 4.32, 16.89], [-1.68, 1.53, 16.87], [-2.46, 8.91, 29.23], [-5.8, 8.56, 29.23], [-0.03, 1.47, 28.82], [-6.19, 5.83, 28.82], [-4.19, 10.83, 27.95], [-4.07, 6.64, 27.95], [-6.69, 7.3, 26.56], [-5.68, 4.37, 26.56], [-4.13, 8.74, 26.71], [2.03, 4.38, 26.71], [-4.12, 6.58, 25.38], [-4.15, 10.89, 25.39], [-2.59, 8.74, 24.14], [-5.67, 8.74, 24.14], [-0.02, 1.47, 24.14], [-6.19, 5.83, 24.14], [-4.14, 10.92, 22.9], [-4.13, 6.56, 22.9], [-6.72, 7.26, 21.68], [-5.66, 4.38, 21.65], [-4.13, 8.74, 21.67], [2.03, 4.38, 21.66], [-4.13, 6.54, 20.4], [-4.13, 10.94, 20.41], [-2.65, 8.8, 19.19], [-5.67, 8.68, 19.24], [-0.03, 1.47, 19.08], [-6.18, 5.83, 19.08], [-4.17, 11.0, 17.9], [-4.08, 6.49, 17.89], [1.65, 6.01, 29.23], [-1.69, 5.65, 29.23], [-4.13, 4.38, 28.82], [-2.08, 2.92, 28.82], [-0.08, 7.93, 27.95], [0.04, 3.74, 27.95], [-2.58, 4.39, 26.56], [-1.57, 1.46, 26.56], [-0.02, 5.83, 26.71], [-2.08, 7.29, 26.71], [-0.01, 3.68, 25.38], [-0.04, 7.99, 25.39], [1.52, 5.83, 24.14], [-1.56, 5.83, 24.14], [-4.13, 4.38, 24.14], [-2.08, 2.93, 24.14], [-0.02, 8.01, 22.88], [-0.03, 3.65, 22.88], [-2.6, 4.37, 21.67], [-1.56, 1.49, 21.67], [-0.02, 5.84, 21.66], [-2.08, 7.29, 21.65], [-0.02, 3.62, 20.37], [-0.03, 8.05, 20.36], [1.49, 5.86, 19.23], [-1.53, 5.81, 19.24], [-4.11, 4.38, 19.08], [-2.07, 2.93, 19.09], [0.03, 8.12, 17.76], [-0.05, 3.54, 17.77]], "relaxed_positions_A": [[-4.11, 8.72, 6.61], [-4.11, 5.82, 6.86], [-2.05, 8.72, 6.79], [-2.06, 7.22, 8.08], [-6.17, 4.41, 8.08], [-4.12, 5.81, 9.67], [-4.11, 8.72, 9.6], [-2.06, 5.82, 9.6], [-6.16, 4.36, 11.06], [-2.05, 7.26, 11.06], [-4.11, 8.72, 12.59], [-4.11, 5.83, 12.51], [-2.06, 8.72, 12.52], [-1.93, 7.25, 13.96], [-6.08, 4.35, 13.99], [-4.1, 5.97, 15.27], [-4.1, 8.72, 15.67], [-2.05, 5.75, 15.44], [-5.71, 4.51, 16.95], [-2.02, 7.34, 16.67], [-0.01, 2.91, 6.61], [-0.0, 0.0, 6.86], [-6.16, 8.72, 6.79], [-6.17, 7.22, 8.08], [2.05, 4.41, 8.08], [4.1, 5.81, 9.67], [-0.0, 2.91, 9.6], [-6.17, 5.82, 9.6], [2.05, 4.36, 11.06], [-6.16, 7.26, 11.06], [-0.0, 2.87, 12.45], [-4.11, 11.61, 12.51], [-6.15, 8.72, 12.52], [-6.25, 7.28, 13.99], [1.94, 4.38, 13.96], [-4.12, 11.48, 15.28], [-0.02, 2.95, 15.36], [-6.17, 5.82, 15.44], [2.03, 4.3, 16.68], [-6.6, 7.13, 16.95], [-0.01, 8.72, 6.61], [-0.0, 5.82, 6.86], [-2.05, 2.91, 6.79], [2.05, 7.22, 8.08], [-2.06, 4.41, 8.08], [-0.01, 5.81, 9.67], [-0.0, 8.72, 9.6], [2.05, 5.82, 9.6], [-2.06, 4.36, 11.06], [2.06, 7.26, 11.06], [-4.1, 2.94, 12.45], [0.0, 5.81, 12.53], [-2.05, 2.91, 12.5], [-2.09, 1.46, 13.95], [-2.02, 4.36, 13.95], [0.0, 5.82, 15.74], [0.03, 8.68, 15.36], [2.05, 5.89, 15.44], [-2.45, 4.35, 16.91], [-1.67, 1.49, 16.91], [-2.46, 8.91, 29.28], [-5.8, 8.55, 29.28], [-0.02, 1.47, 28.87], [-6.19, 5.83, 28.87], [-4.19, 10.83, 28.0], [-4.07, 6.64, 28.0], [-6.69, 7.29, 26.61], [-5.68, 4.36, 26.61], [-4.13, 8.74, 26.76], [2.03, 4.38, 26.76], [-4.12, 6.58, 25.43], [-4.15, 10.89, 25.44], [-2.59, 8.73, 24.18], [-5.67, 8.74, 24.18], [-0.02, 1.47, 24.19], [-6.19, 5.83, 24.19], [-4.14, 10.91, 22.95], [-4.13, 6.56, 22.95], [-6.73, 7.25, 21.72], [-5.66, 4.39, 21.7], [-4.14, 8.74, 21.71], [2.03, 4.38, 21.7], [-4.13, 6.54, 20.43], [-4.15, 10.94, 20.43], [-2.65, 8.79, 19.25], [-5.69, 8.69, 19.31], [-0.02, 1.48, 19.12], [-6.18, 5.83, 19.12], [-4.19, 11.04, 17.89], [-4.07, 6.45, 17.89], [1.65, 6.01, 29.28], [-1.69, 5.65, 29.28], [-4.13, 4.38, 28.87], [-2.08, 2.92, 28.87], [-0.08, 7.92, 28.0], [0.04, 3.73, 28.0], [-2.58, 4.39, 26.61], [-1.57, 1.46, 26.61], [-0.02, 5.83, 26.76], [-2.08, 7.28, 26.76], [-0.01, 3.67, 25.43], [-0.04, 7.98, 25.44], [1.52, 5.83, 24.18], [-1.56, 5.83, 24.18], [-4.13, 4.38, 24.19], [-2.08, 2.92, 24.19], [-0.02, 8.01, 22.93], [-0.03, 3.65, 22.93], [-2.6, 4.36, 21.71], [-1.56, 1.49, 21.7], [-0.03, 5.83, 21.7], [-2.08, 7.29, 21.7], [-0.02, 3.63, 20.41], [-0.04, 8.04, 20.4], [1.47, 5.88, 19.25], [-1.54, 5.79, 19.27], [-4.13, 4.37, 19.12], [-2.07, 2.93, 19.12], [0.02, 8.14, 17.79], [-0.04, 3.52, 17.8]], "largest_force_eV_per_A": 0.026}, "run_times": ["structure search with the learned potential PET-MAD and D3 (120 atoms): 331 s on 16 vCPUs (AMD EPYC).", "r²SCAN+rVV10 relaxation of a slab in our DFT code, 7 runs (60 to 120 atoms): 48 to 461 s each on 16 vCPUs (AMD EPYC, Intel Xeon).", "r²SCAN+rVV10 single point of a slab in our DFT code, 7 runs (60 to 120 atoms): 63 to 490 s each on 16 vCPUs (AMD EPYC, Intel Xeon)."]}